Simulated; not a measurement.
{"formula": "CsCl2", "space_group": "I4/mmm", "property": "spin–orbit splittings at the band edges", "method": {"name": "r²SCAN with spin–orbit coupling", "program": "dft", "known_error": "In our tests on 11 semiconductors with no atom heavier than tellurium, r²SCAN's split-off energies were typically 5% under the measured ones (in Carrier and Wei, arXiv:cond-mat/0403409), while its gaps are usually too narrow, and its spin splittings have had only one test against measurement (Sakano et al., arXiv:1205.3005)."}, "notes": ["The bands, and so the gap, were made self-consistent with spin–orbit coupling, with no atom moved.", "The crystal has an inversion, which with time reversal keeps every level twofold, so no band's spins are split.", "Coordinates of k are in the reciprocal axes of the conventional cell.", "The remaining notes are on the crystal's structure and ground state.", "The gap of a halide in r²SCAN+rVV10 is typically 25 to 35% too narrow, by our tests."], "structure": {"cell": {"a": 4.676, "c": 20.34}, "sites": [["Cs", "4e", 0, 0, 0.1449], ["Cl", "4e", 0, 0, 0.3125], ["Cl", "4e", 0, 0, 0.4461]], "relaxed_in": "r²SCAN+rVV10", "starting_structure": "a calculated one from the Open Quantum Materials Database"}, "values": {"r²SCAN_gap_without_the_coupling_eV": 2.55, "r²SCAN_gap_with_the_coupling_eV": 2.54, "valence_top_at": "near k = (0.12, 0, 1)", "conduction_bottom_at": "zone-boundary point k = (0, 0, 1)", "valence_spin_splitting_meV": 0, "valence_spin_splitting_coefficient_α_eV_Å": 0, "conduction_spin_splitting_meV": 0, "conduction_spin_splitting_coefficient_α_eV_Å": 0}, "ground_state": {"method": "r²SCAN+rVV10", "program": "dft", "energy_above_hull_meV_per_atom": 28, "magnetic_order": "none"}, "notes_on_the_results": {"notes": ["Without the coupling, neither edge is a threefold level that lies clear of the other bands, so no split-off energy is given.", "The remaining notes are on the crystal's structure and ground state.", "The crystal's relaxation began in space group C2/m with 6 atoms in the primitive cell, and ended within 0.03 Å of the higher symmetry of space group I4/mmm."]}, "run_times": {"this_property": ["r²SCAN single point, 2 runs (6 atoms): 6 s (48 k-points) and 11 s (160 k-points) on 4 vCPUs.", "r²SCAN single point with band energies, 2 runs (6 atoms, 48 k-points): 6 s (bands at 28 k-points) and 13 s (bands at 105 k-points) on 4 vCPUs (AMD EPYC).", "r²SCAN+SOC single point with band energies (6 atoms, 48 k-points, with a search for the band edges over many further k-points): 15 s on 16 vCPUs (AMD EPYC).", "Together these used 6.4 vCPU-minutes."]}}